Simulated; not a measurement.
{"formula": "Ni5Zn2Al", "space_group": "I4/mmm", "property": "Bader charges", "method": {"name": "r²SCAN, with Bader's analysis of the density", "program": "our DFT code", "known_error": "In our tests on over 100 crystals, our DFT code's and VASP's mean charges of an element differed by 0.01 e in the median, and by about 0.3 e at most, in perchlorates, where our DFT code's match a calculation with all the electrons."}, "notes": ["Sites are numbered by element in the order of the structure's list, and are given only where an element's atoms differ by 0.05 e or more.", "A Bader charge is not an oxidation state: in a salt it's usually smaller, and in an alloy it also counts how the atoms share the space.", "Our own script averages the atoms' charges, and gives any maximum of the density on a bond between two like atoms of a non-metal or metalloid to those atoms.", "Electrons between the atoms, as in an electride, count as an atom's unless the density has a maximum there."], "values": {"mean_charges_e": {"Ni": -0.48, "Zn": 0.23, "Al": 1.97}, "charges_of_unlike_sites_e": {"Ni1": -0.35, "Ni2": -0.52}, "mean_basin_volumes_Å3": {"Ni": 12.6, "Zn": 11.0, "Al": 5.3}}, "structure": {"cell": {"a": 3.738, "c": 12.897}, "sites": [["Ni", "2a", 0, 0, 0], ["Ni", "8g", 0, 0.5, 0.1234], ["Zn", "4e", 0, 0, 0.2491], ["Al", "2b", 0, 0, 0.5]], "relaxed_in": "r²SCAN", "starting_structure": "a calculated one from the Alexandria database"}, "ground_state": {"method": "r²SCAN", "program": "our DFT code", "energy_above_hull_meV_per_atom": 30, "magnetic_order": "none"}, "run_times": {"this_property": ["Our DFT code, r²SCAN single point with Bader charges (8 atoms, 1,125 k-points): 30 s on 4 vCPUs (AMD EPYC)."]}}